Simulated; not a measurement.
{"formula": "Na3InSb2", "space_group": "P2_1/c", "property": "electric field gradients and quadrupole couplings", "method": {"name": "r²SCAN+rVV10", "program": "dft", "known_error": "In our tests on 74 crystals, 83 quadrupole couplings of various elements lay typically 10% from the measured ones, and within 25% four times in five, though small ones can be far off."}, "notes": ["The gradients are for atoms at rest. Vzz is the tensor's principal value of largest size. A coupling is the size of eQVzz/h, for the isotope's tabulated quadrupole moment Q (Stone, IAEA, INDC(NDS)-0833, 2021). A site's number counts its element's sites in the structure's order.", "Spin–orbit coupling is left out, which can move the gradients at and beside In and Sb. In our tests it moved some heavy elements' by next to nothing, and Bi's in Bi₂Se₃ by over half.", "The remaining notes are on the crystal's structure and ground state.", "Without spin–orbit coupling, a narrow gap in r²SCAN+rVV10 of a compound of Sb, Te, Hg or Tl can be too wide as well as too narrow.", "With spin–orbit coupling a gap in r²SCAN+rVV10 is usually too narrow, so it needn't be nearer the real one than the gap without."], "caution": "Some of these results are doubtful; see the notes after them.", "structure": {"cell": {"a": 10.286, "b": 7.907, "c": 16.587, "beta": 92.92}, "sites": [["Na", "4e", 0.0626, 0.0104, 0.3935], ["Na", "4e", 0.1163, 0.1527, 0.047], ["Na", "4e", 0.1769, 0.5126, 0.3628], ["Na", "4e", 0.3131, 0.0294, 0.6473], ["Na", "4e", 0.3708, 0.1531, 0.2974], ["Na", "4e", 0.4295, 0.5313, 0.6081], ["In", "4e", 0.1399, 0.6471, 0.7079], ["In", "4e", 0.375, 0.6379, 0.9573], ["Sb", "4e", 0.093, 0.2201, 0.2261], ["Sb", "4e", 0.1496, 0.7388, 0.538], ["Sb", "4e", 0.3716, 0.2287, 0.4773], ["Sb", "4e", 0.3803, 0.7428, 0.7908]], "relaxed_in": "r²SCAN+rVV10", "starting_structure": "a measured one from the Crystallography Open Database"}, "values": {"sites": {"Na1": {"Vzz_1e21_V_per_m2": 0.53, "asymmetry": 0.63, "isotope": "23Na", "quadrupole_coupling_size_MHz": 1.34, "highest_NQR_line_MHz": 0.713}, "Na2": {"Vzz_1e21_V_per_m2": -0.4, "asymmetry": 0.89, "isotope": "23Na", "quadrupole_coupling_size_MHz": 0.995, "highest_NQR_line_MHz": 0.56}, "Na3": {"Vzz_1e21_V_per_m2": -0.24, "asymmetry": 0.72, "isotope": "23Na", "quadrupole_coupling_size_MHz": 0.606, "highest_NQR_line_MHz": 0.328}, "Na4": {"Vzz_1e21_V_per_m2": -0.42, "asymmetry": 0.8, "isotope": "23Na", "quadrupole_coupling_size_MHz": 1.05, "highest_NQR_line_MHz": 0.576}, "Na5": {"Vzz_1e21_V_per_m2": 0.31, "asymmetry": 0.92, "isotope": "23Na", "quadrupole_coupling_size_MHz": 0.769, "highest_NQR_line_MHz": 0.436}, "Na6": {"Vzz_1e21_V_per_m2": -0.195, "asymmetry": 0.87, "isotope": "23Na", "quadrupole_coupling_size_MHz": 0.489, "highest_NQR_line_MHz": 0.274}, "In1": {"Vzz_1e21_V_per_m2": -3.59, "asymmetry": 0.42, "isotope": "115In", "quadrupole_coupling_size_MHz": 67.0, "highest_NQR_line_MHz": 11.0}, "In2": {"Vzz_1e21_V_per_m2": 2.3, "asymmetry": 0.56, "isotope": "115In", "quadrupole_coupling_size_MHz": 43.0, "highest_NQR_line_MHz": 6.97}, "Sb1": {"Vzz_1e21_V_per_m2": 22.3, "asymmetry": 0.99, "isotope": "121Sb", "quadrupole_coupling_size_MHz": 292, "highest_NQR_line_MHz": 77.5}, "Sb2": {"Vzz_1e21_V_per_m2": 24.0, "asymmetry": 0.85, "Vzz_axis": "at 29° to its shortest bond (to In)", "isotope": "121Sb", "quadrupole_coupling_size_MHz": 315, "highest_NQR_line_MHz": 85.3}, "Sb3": {"Vzz_1e21_V_per_m2": -21.4, "asymmetry": 0.27, "Vzz_axis": "at 87° to its shortest bond (to In)", "isotope": "121Sb", "quadrupole_coupling_size_MHz": 281, "highest_NQR_line_MHz": 83.1}, "Sb4": {"Vzz_1e21_V_per_m2": -22.9, "asymmetry": 0.58, "Vzz_axis": "at 89° to its shortest bond (to In)", "isotope": "121Sb", "quadrupole_coupling_size_MHz": 301, "highest_NQR_line_MHz": 85.3}}}, "ground_state": {"method": "r²SCAN+rVV10", "program": "dft", "energy_above_hull_meV_per_atom": 0, "magnetic_order": "none"}, "notes_on_the_results": {"notes": ["By Löwdin's projections, Sb1's p orbital along the axis of Vzz holds 1.14 electrons, and the two across it 1.52 each on average; Sb2's p orbital along the axis of Vzz holds 1.14 electrons, and the two across it 1.54 each on average; Sb4's p orbital along the axis of Vzz holds 1.63 electrons, and the two across it 1.26 each on average. These counts move charge from anions to cations, so they compare only between sites with like neighbours, and to about 0.03 electron. In our tests such counts followed large changes of a gradient, but not always those of about 10%.", "Where the asymmetry is near 1, Vzz's sign and axis say little.", "The remaining notes are on the crystal's structure and ground state.", "The ground state's band edges weren't searched for again with spin–orbit coupling, so its gap with that may be too wide."]}, "run_times": {"this_property": ["r²SCAN+rVV10 single point with electric field gradients (48 atoms, 36 k-points): 48 s on 16 vCPUs (Intel Xeon).", "r²SCAN+rVV10 single point (48 atoms, 36 k-points): 70 s on 16 vCPUs (Intel Xeon).", "Together these used 31 vCPU-minutes."]}}